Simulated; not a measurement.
{"formula": "Li2NiP2S6", "space_group": "P312", "property": "altermagnetism and spin splitting", "method": {"name": "r²SCAN", "program": "dft", "known_error": "Its classing of a given order agreed with a second analysis for all 137 antiferromagnets in our tests, so it is as sure as the calculated order and structure."}, "notes": ["The remaining notes are on the crystal's structure and ground state.", "r²SCAN can choose the wrong magnetic order, or give one to a crystal that really has none."], "caution": "The crystal's structure or ground state is in some doubt; see the notes after the results.", "values": {"is_altermagnet": false, "largest_spin_moment_within_a_sphere_μB": 1.44}, "structure": {"cell": {"a": 5.959, "c": 6.72}, "sites": [["Li", "1a", 0, 0, 0], ["Li", "1d", "1/3", "2/3", 0.5], ["Ni", "1b", 0, 0, 0.5], ["P", "2i", "2/3", "1/3", 0.3359], ["S", "6l", 0.3269, 0.0089, 0.2671]], "relaxed_in": "r²SCAN", "starting_structure": "a calculated one from the Alexandria database"}, "ground_state": {"method": "r²SCAN", "program": "dft", "energy_above_hull_meV_per_atom": 7, "magnetic_order": "antiferromagnetic"}, "notes_on_the_results": {"notes": ["In the calculated order, spins are parallel out to 5.96 Å, and opposed in all of the Ni–Ni pairs at 6.72 Å and in all at 8.98 Å. The real crystal's pattern can be another.", "It isn't an altermagnet, since a translation takes one spin's atoms to the other's, which makes the two spins' bands the same at every k-point. None of the orders that were searched is one.", "The remaining notes are on the crystal's structure and ground state.", "Without a U, the gap in r²SCAN of a compound with moments on an open d shell can be several times too narrow."]}}